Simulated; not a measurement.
{"formula": "Ca2InSi2", "space_group": "Cmmm", "property": "relaxed structure and formation energy", "method": {"name": "r²SCAN", "program": "dft", "known_error": "On alloys and other crystals with few anions or none in our tests, it missed measured formation enthalpies by 0.05 eV per atom and volumes by 1.5% on average. Its competing phases and elements may have used any of our builds. Put on one zero, their energies agreed within 0.13 meV per atom in nine of ten, but about one magnetic run in fifty ended in another state."}, "notes": ["A learned potential took the relaxation's first steps, and DFT finished it. No distortion of lower symmetry was looked for, except any that an order of spins or orbitals brings, so the crystal may be unstable against one.", "The hull is built from a list of measured and predicted phases of these elements, in the same method. Most of those were relaxed by a learned potential and then loosely by DFT, which in a few left the potential's cell as it was.", "The states at the Fermi level are averaged over about 0.1 eV.", "The formation energy is relative to fcc Ca, tetragonal In and diamond Si.", "Our list of phases has no other structure of this formula, so none was compared."], "values": {"formation_energy_eV_per_atom": -0.501, "energy_above_hull_meV_per_atom": 51, "cohesive_energy_eV_per_atom": 3.68, "band_gap_eV": 0.0, "states_at_fermi_level_per_eV_per_atom": 0.35, "unenhanced_sommerfeld_coefficient_mJ_per_K2_per_mol_of_atoms": 0.82, "density_g_per_cm3": 3.48, "volume_Å3_per_atom": 23.98, "magnetic_order": "none", "dimensions_of_bonding": 3, "is_polar": false, "nearest_neighbours_Å": {"Si–Si": 2.36, "In–Si": 2.92, "Ca–Si": 3.06}, "neighbours": {"Ca": "6 Si (4 at 3.06 and 2 at 3.23 Å), 4 In at 3.47 Å and 5 Ca (2 at 3.82, 1 at 3.84 and 2 at 3.89 Å)", "In": "2 Si at 2.92 Å (180° apart) and 8 Ca at 3.47 Å", "Si": "2 Si at 2.36 Å (108° apart), 1 In at 2.92 Å and 6 Ca (4 at 3.06 and 2 at 3.23 Å)"}, "shortest_distances_of_other_pairs_Å": {"In–In": 3.82}, "lowest_mixture_of_other_formulas": [{"formula": "Ca3Si4", "space_group": "P6_3/m", "share_of_atoms": 0.7, "formation_energy_eV_per_atom": -0.534, "structure_is_from": "the Materials Project"}, {"formula": "CaIn2", "space_group": "P6_3/mmc", "share_of_atoms": 0.3, "formation_energy_eV_per_atom": -0.594, "structure_is_from": "the Materials Project"}], "energy_above_that_mixture_meV_per_atom": 51}, "structure": {"cell": {"a": 3.817, "b": 14.468, "c": 4.343}, "sites": [["Ca", "4i", 0, 0.1327, 0], ["In", "2c", 0.5, 0, 0.5], ["Si", "4j", 0, 0.2979, 0.5]], "relaxed_in": "r²SCAN", "before_relaxation": {"source": "a calculated one from the Alexandria database", "space_group": "Cmmm", "cell": {"a": 3.814, "b": 14.551, "c": 4.364}, "sites": [["Ca", "4i", 0, 0.1337, 0], ["In", "2c", 0.5, 0, 0.5], ["Si", "4j", 0, 0.2985, 0.5]]}}, "notes_on_the_results": {"notes": ["No moments survive from a start with parallel spins."]}, "run_times": {"relaxation_and_ground_state": ["The learned potential PET-MAD, first guess at the structure, which DFT may not use (5 atoms): 14 s on 4 vCPUs (AMD EPYC).", "r²SCAN single point, 4 runs (5 atoms): from 7 s (72 k-points, spin-polarised) to 14 s (864 k-points) on 4 vCPUs (AMD EPYC), summing to 39 s.", "r²SCAN relaxation (5 atoms, 336 k-points, 5 steps): 13 s on 4 vCPUs (AMD EPYC).", "r²SCAN relaxation (5 atoms, 864 k-points, 5 steps): 11 s on 16 vCPUs (AMD EPYC).", "r²SCAN single point with band energies (5 atoms, 400 k-points, bands at 302 k-points): 12 s on 4 vCPUs (AMD EPYC).", "Together these used 8.1 vCPU-minutes."]}}